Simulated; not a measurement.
{"formula": "KLiP2O6", "space_group": "C2/c", "property": "relaxed structure and formation energy", "method": {"name": "r²SCAN", "program": "dft", "known_error": "On oxides and halides in our tests, it missed measured formation enthalpies by 0.07 eV per atom and volumes by 1% on average. Its competing phases and elements may have used any of our builds. Put on one zero, their energies agreed within 0.13 meV per atom in nine of ten, but about one magnetic run in fifty ended in another state."}, "notes": ["A learned potential took the relaxation's first steps, and DFT finished it. No distortion of lower symmetry was looked for, except any that an order of spins or orbitals brings, so the crystal may be unstable against one.", "The hull is built from a list of measured and predicted phases of these elements, in the same method. Most of those were relaxed by a learned potential and then loosely by DFT, which in a few left the potential's cell as it was.", "A label such as K1 counts that element's sites, in the structure's order.", "The formation energy is relative to bcc K, bcc Li, black P (measured enthalpies usually start from red P or else from white P, which lies higher) and O₂ molecules.", "The gap in r²SCAN is typically 20 to 30% too narrow, by our tests."], "values": {"formation_energy_eV_per_atom": -2.462, "energy_above_hull_meV_per_atom": 0, "cohesive_energy_eV_per_atom": 5.09, "band_gap_eV": 6.17, "gap_is_direct": true, "least_direct_gap_eV": 6.17, "density_g_per_cm3": 2.42, "volume_Å3_per_atom": 14.01, "magnetic_order": "none", "dimensions_of_bonding": 3, "is_polar": false, "nearest_neighbours_Å": {"P–O": 1.48, "Li–O": 1.89, "K–O": 2.7}, "neighbours": {"K1": "8 O at 2.70 to 3.08 Å and 1 Li at 3.04 Å [2 more O at 3.63 to 3.68 Å]", "K2": "9 O at 2.76 to 3.38 Å and 1 Li at 3.14 Å [2 more O at 3.84 to 3.91 Å]", "Li1 and Li2": "4 O at 1.89 to 1.99 Å [LiO₄ tetrahedron, angles 93 to 122°]", "P1, P2, P3, P4 and P5": "4 O at 1.48 to 1.62 Å", "O1, O6 and O12": "1 P at 1.48 Å, 1 Li at 1.89 to 1.93 Å and 1 K at 2.70 to 2.77 Å", "O2": "2 P at 1.61 and 1.62 Å (134° apart) and 1 K at 3.23 Å", "O3, O8, O9 and O11": "1 P at 1.49 Å, 1 Li at 1.94 to 1.99 Å and 2 K at 2.76 to 3.08 Å", "O4": "1 P at 1.48 Å, 1 Li at 1.92 Å and 2 K at 2.96 and 3.33 Å", "O5 and O10": "2 P at 1.61 to 1.62 Å (132 to 133° apart) and 1 K at 2.82 to 2.83 Å", "O7": "2 P at 1.60 and 1.61 Å (131° apart)"}, "shortest_distances_of_other_pairs_Å": {"K–P": 3.54}, "lowest_mixture_of_other_formulas": [{"formula": "KPO3", "space_group": "P2_1/c", "share_of_atoms": 0.5, "formation_energy_eV_per_atom": -2.45, "structure_is_from": "the Materials Project"}, {"formula": "LiPO3", "space_group": "P2/c", "share_of_atoms": 0.5, "formation_energy_eV_per_atom": -2.458}], "energy_above_that_mixture_meV_per_atom": -8}, "measured": ["Measured at an unlisted temperature: a = 13.753 Å, b = 13.818 Å, c = 11.865 Å and β = 90.34° (Acta Crystallographica C 41, 1157, 1985; COD 1008946). The relaxed volume is 0.6% smaller. In the measured cell, the relaxed fractional coordinates put every atom within 0.05 Å of its measured place.", "Measured: volume 14.09 Å³/atom (diffraction)."], "structure": {"cell": {"a": 13.705, "b": 13.814, "c": 11.844, "beta": 90.34}, "sites": [["K", "8f", 0.1272, 0.1254, 0.4707], ["K", "8f", 0.1539, 0.3764, 0.0428], ["Li", "8f", 0.0688, 0.1868, 0.9338], ["Li", "8f", 0.1929, 0.4202, 0.3725], ["P", "4e", 0, 0.4788, 0.25], ["P", "4e", 0, 0.9639, 0.25], ["P", "8f", 0.0799, 0.3692, 0.5992], ["P", "8f", 0.1499, 0.0967, 0.1639], ["P", "8f", 0.2082, 0.2595, 0.7496], ["O", "8f", 0.0021, 0.0877, 0.6403], ["O", "8f", 0.0032, 0.4497, 0.6421], ["O", "8f", 0.0208, 0.2936, 0.5415], ["O", "8f", 0.0812, 0.1501, 0.0892], ["O", "8f", 0.0914, 0.0367, 0.2587], ["O", "8f", 0.0941, 0.426, 0.2586], ["O", "8f", 0.1194, 0.3308, 0.7193], ["O", "8f", 0.1605, 0.4167, 0.5359], ["O", "8f", 0.1918, 0.2277, 0.8684], ["O", "8f", 0.1985, 0.1701, 0.2543], ["O", "8f", 0.2259, 0.0347, 0.1115], ["O", "8f", 0.2227, 0.1887, 0.6571]], "relaxed_in": "r²SCAN", "before_relaxation": {"source": "a measured one from the Crystallography Open Database", "space_group": "C2/c", "cell": {"a": 13.753, "b": 13.818, "c": 11.865, "beta": 90.34}, "sites": [["K", "8f", 0.1276, 0.1256, 0.47], ["K", "8f", 0.1545, 0.3759, 0.044], ["Li", "8f", 0.0691, 0.1862, 0.9322], ["Li", "8f", 0.1918, 0.4199, 0.3718], ["P", "4e", 0, 0.4794, 0.25], ["P", "4e", 0, 0.9653, 0.25], ["P", "8f", 0.0792, 0.3691, 0.5992], ["P", "8f", 0.1507, 0.0964, 0.1635], ["P", "8f", 0.2083, 0.2605, 0.7485], ["O", "8f", 0.0012, 0.0863, 0.6409], ["O", "8f", 0.0032, 0.4492, 0.6425], ["O", "8f", 0.0204, 0.2937, 0.5417], ["O", "8f", 0.0843, 0.1514, 0.0888], ["O", "8f", 0.0908, 0.0377, 0.2577], ["O", "8f", 0.0935, 0.4266, 0.2587], ["O", "8f", 0.1191, 0.3302, 0.7182], ["O", "8f", 0.159, 0.4162, 0.5357], ["O", "8f", 0.1917, 0.2273, 0.8665], ["O", "8f", 0.2, 0.1681, 0.254], ["O", "8f", 0.2247, 0.0335, 0.1112], ["O", "8f", 0.2246, 0.1908, 0.656]]}}, "notes_on_the_results": {"notes": ["Through its 4 O, each Li shares corners with 4 P. Through its 4 O, each P shares corners with 2 Li and 2 P (P–O–P 131 to 134°). That count leaves out K.", "Another structure of this formula, a measured one (COD 1008218) in space group P2_1/c, lies 9 meV per atom above the crystal.", "The relaxed crystal is itself among the listed phases, one from the Materials Project, and the Materials Project or the COD lists a sample in its space group.", "No moments survive from a start with parallel spins.", "The band gap is direct, at Γ."]}, "run_times": {"relaxation_and_ground_state": ["The learned potential PET-MAD, first guess at the structure, which DFT may not use (80 atoms): 27 s on 4 vCPUs (AMD EPYC).", "r²SCAN single point (80 atoms, 8 k-points, spin-polarised): 2.3 min on 4 vCPUs (Intel Xeon Platinum 8175M).", "r²SCAN single point (80 atoms, 32 k-points): 4 s on one H100 GPU.", "r²SCAN relaxation (80 atoms, 8 k-points, 8 steps): 72 s on 4 vCPUs (AMD EPYC).", "r²SCAN single point with band energies (80 atoms, 8 k-points, bands at 50 k-points): 5 s on one H100 GPU.", "r²SCAN single point with band energies (80 atoms, 8 k-points, bands at 5 k-points): 11 s on 16 vCPUs (AMD EPYC).", "Together these used 19 vCPU-minutes and 8 s of an H100."]}}